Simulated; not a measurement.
{"formula": "La2Pd5Ga3", "space_group": "Ibam", "property": "orbital make-up of the electronic states", "method": {"name": "r²SCAN, with Löwdin's projections of the states", "program": "our DFT code", "known_error": "In our tests on 61 crystals, our DFT code and VASP agreed within 0.05 eV on a centre and 1 point on a share nine times in ten, but another choice of orbitals often changes a share by 10 to 60% of itself, and typically moves a centre by 0.1 eV, or by 0.3 for an early metal's d and 0.7 for a metal's p."}, "notes": ["Our DFT code projects the states on free atoms' orbitals, made orthogonal by Löwdin's method, and our own script averages over energy, so counts and shares are approximate.", "A shell's centre is the mean energy of the middle 80% of its filled states, over all its element's atoms, and its marks are the means around their 10% and 90% points. Its count includes its share of the bonds, so a formally empty shell has one too.", "Energies are from the Fermi level, and states are counted down to −12 eV, or −17 for La 5d, Ga 4s and Ga 4p. A shell may have gaps between its marks, so its centre is a mean and needn't be a level. Weight in a distant band can pull a mark far out, and the centre too.", "Densities of states are of both spins, and are converged to about 5%, except beside narrow peaks and in dips. Those at the Fermi level are averaged over about 0.1 eV, so beside a steep edge they take in its tail.", "The rest of the states lies in shells that aren't named, such as most elements' outer s, or in no orbital, as between the atoms. Most metals' empty p shells aren't projected on, so their neighbours' counts and shares take in part of that weight.", "The d shell of La is wide enough to take in part of the neighbours' states, so its weight in the filled states and at the Fermi level can be too high.", "The f shell of La is empty in the free atom, so its count is mixed in from other states, and its weight in the filled states and at the Fermi level depends much on the projection."], "structure": {"cell": {"a": 10.822, "b": 11.989, "c": 5.97}, "sites": [["La", "8j", 0.228, 0.1338, 0], ["Pd", "4a", 0, 0, 0.25], ["Pd", "8g", 0, 0.2838, 0.25], ["Pd", "8j", 0.1733, 0.4026, 0], ["Ga", "4b", 0.5, 0, 0.25], ["Ga", "8j", 0.0997, 0.8578, 0]], "relaxed_in": "r²SCAN", "starting_structure": "a calculated one from the Alexandria database"}, "values": {"filled_shells": {"La 5d": {"electrons_per_atom": 1.9, "centre_eV": -2.6, "lower_mark_eV": -6.1, "upper_mark_eV": -0.3}, "La 4f": {"electrons_per_atom": 0.2, "centre_eV": -2.04, "lower_mark_eV": -4.3, "upper_mark_eV": -0.2}, "Pd 4d": {"electrons_per_atom": 9.3, "centre_eV": -3.26, "lower_mark_eV": -4.5, "upper_mark_eV": -1.9}, "Ga 4s": {"electrons_per_atom": 1.2, "centre_eV": -6.67, "lower_mark_eV": -8.2, "upper_mark_eV": -1.6}, "Ga 4p": {"electrons_per_atom": 2.1, "centre_eV": -2.85, "lower_mark_eV": -5.2, "upper_mark_eV": -0.4}}, "states_at_the_fermi_level_per_eV_per_atom": 0.54, "mean_states_per_eV_per_atom_in_ranges_from_the_fermi_level": {"−1.5 to 0 eV": 0.45, "−0.3 to 0 eV": 0.54, "0 to 0.3 eV": 0.47, "0 to 1.5 eV": 0.56}, "shares_at_the_fermi_level_percent": {"Ga 4p": 34, "La 5d": 24, "Pd 4d": 24, "Ga 4s": 3, "La 4f": 3, "the rest": 11}, "states_at_the_fermi_level_per_eV_per_atom_of_its_element": {"La 5d": 0.66, "La 4f": 0.086, "Pd 4d": 0.26, "Ga 4s": 0.059, "Ga 4p": 0.61}}, "ground_state": {"method": "r²SCAN", "program": "our DFT code", "energy_above_hull_meV_per_atom": 21, "magnetic_order": "none"}, "notes_on_the_results": {"notes": ["Within 1.5 eV of the Fermi level the density of states, per eV and atom and averaged over about 0.1 eV, is highest (0.70) at +0.75 eV. Within 1.5 eV of the Fermi level it is lowest (0.30) at −0.65 eV."]}, "run_times": {"this_property": ["Our DFT code, r²SCAN single point with density of states (20 atoms, 7×7×7 k-mesh, 12×12×12 k-mesh for the density of states): 3.5 min on 16 vCPUs (Intel Xeon)."]}}